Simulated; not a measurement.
{"series": "Core levels of the products of the adsorption of HCl on AlN(10-10)", "what_changes": "how the surface is ended", "about": "These values are gathered from the members' own records, and the series may have further members that aren't given here. A pair of members is compared in the methods that have both. The methods disagree on it if two put it in opposite orders, each by more than any stated margin, and it's otherwise too close to tell if one is within that margin. Signs are counted likewise. A percentage is null where the mean size is within the margin. Agreement between methods doesn't show that they're right.", "quantities": [{"quantity": "Cl 2p3/2 binding energy from the clean face's vacuum level, in eV", "methods_and_checks": ["Plane-wave PAW DFT in VASP 6.6.1, as the difference of total energies with and without a core hole, corrected on a surface for the hole's periodic images. Each functional takes the same structure, which r²SCAN+rVV10 in our DFT code relaxed, mostly from a learned potential's proposal. Each element's binding energies are tied to one measured line, so the functionals' agreement on their size shows little, and it's their changes between members that test them. The runs have a frozen core, and on our test molecules r²SCAN's 2p shifts of Al, Si, P and S were on average 6 to 7% larger than all-electron PySCF's, by up to 0.6 eV, and some metals' were off by as large a share or more. A small shift whose initial- and final-state parts nearly cancel can be off by a larger one. A member with unlike atoms of an element gives the sort that its note names. Unless the quantity names an element, that atom can be of another element from one member to the next, as the one that binds comes first. Outside metals each face has its own zero, its vacuum level, so a change of binding energy between faces includes that of their potentials, and spectra wouldn't show it as it stands. Members can differ in their site and coverage, and their own records have the known errors."], "members": [{"member": "bare AlN(10-10)", "note": "2p3/2 of Cl, bonded to Al of the surface; its sort is unchecked against measurements", "r²SCAN": 203.37, "HSE06": 203.32, "PBEsol": 203.43}, {"member": "AlN(10-10), with one NH₂ on each top Al and one H on each top N", "note": "2p3/2 of Cl (which has no bond to the surface); its sort is unchecked against measurements", "r²SCAN": 201.3, "HSE06": 201.24, "PBEsol": 201.4}, {"member": "AlN(10-10), with one OH on each top Al and one H on each top N", "note": "2p3/2 of Cl (which has no bond to the surface); its sort is unchecked against measurements", "r²SCAN": 202.61, "HSE06": 202.57, "PBEsol": 202.68}], "agreement": {"margin": 0.1, "all methods": {"on_each_member's_sign": {"agree": 3, "disagree": 0}, "on_each_pair's_order": {"agree": 3, "disagree": 0}}, "HSE06 against r²SCAN": {"on_each_member's_sign": {"agree": 3, "disagree": 0}, "on_each_pair's_order": {"agree": 3, "disagree": 0}, "mean_difference": -0.05, "mean_absolute_difference_as_percent_of_the_mean_size": 0.0, "mean_absolute_difference_in_changes_between_members_as_percent_of_their_mean_size": 1.0}, "PBEsol against r²SCAN": {"on_each_member's_sign": {"agree": 3, "disagree": 0}, "on_each_pair's_order": {"agree": 3, "disagree": 0}, "mean_difference": 0.0767, "mean_absolute_difference_as_percent_of_the_mean_size": 0.0, "mean_absolute_difference_in_changes_between_members_as_percent_of_their_mean_size": 1.9}}}, {"quantity": "shift from free HCl's Cl bonded to H, in eV", "methods_and_checks": ["Plane-wave PAW DFT in VASP 6.6.1, as the difference of total energies with and without a core hole, corrected on a surface for the hole's periodic images. Each functional takes the same structure, which r²SCAN+rVV10 in our DFT code relaxed, mostly from a learned potential's proposal. Each element's binding energies are tied to one measured line, so the functionals' agreement on their size shows little, and it's their changes between members that test them. The runs have a frozen core, and on our test molecules r²SCAN's 2p shifts of Al, Si, P and S were on average 6 to 7% larger than all-electron PySCF's, by up to 0.6 eV, and some metals' were off by as large a share or more. A small shift whose initial- and final-state parts nearly cancel can be off by a larger one. A member with unlike atoms of an element gives the sort that its note names. Unless the quantity names an element, that atom can be of another element from one member to the next, as the one that binds comes first. Outside metals each face has its own zero, its vacuum level, so a change of binding energy between faces includes that of their potentials, and spectra wouldn't show it as it stands. Members can differ in their site and coverage, and their own records have the known errors."], "members": [{"member": "bare AlN(10-10)", "note": "2p3/2 of Cl, bonded to Al of the surface; counted from free HCl's Cl bonded to H; its sort is unchecked against measurements", "r²SCAN": -4.02, "HSE06": -4.07, "PBEsol": -3.96}, {"member": "AlN(10-10), with one NH₂ on each top Al and one H on each top N", "note": "2p3/2 of Cl (which has no bond to the surface); counted from free HCl's Cl bonded to H; its sort is unchecked against measurements", "r²SCAN": -6.09, "HSE06": -6.15, "PBEsol": -5.99}, {"member": "AlN(10-10), with one OH on each top Al and one H on each top N", "note": "2p3/2 of Cl (which has no bond to the surface); counted from free HCl's Cl bonded to H; its sort is unchecked against measurements", "r²SCAN": -4.78, "HSE06": -4.82, "PBEsol": -4.71}], "agreement": {"margin": 0.1, "all methods": {"on_each_member's_sign": {"agree": 3, "disagree": 0}, "on_each_pair's_order": {"agree": 3, "disagree": 0}}, "HSE06 against r²SCAN": {"on_each_member's_sign": {"agree": 3, "disagree": 0}, "on_each_pair's_order": {"agree": 3, "disagree": 0}, "mean_difference": -0.05, "mean_absolute_difference_as_percent_of_the_mean_size": 1.0, "mean_absolute_difference_in_changes_between_members_as_percent_of_their_mean_size": 1.0}, "PBEsol against r²SCAN": {"on_each_member's_sign": {"agree": 3, "disagree": 0}, "on_each_pair's_order": {"agree": 3, "disagree": 0}, "mean_difference": 0.0767, "mean_absolute_difference_as_percent_of_the_mean_size": 1.5, "mean_absolute_difference_in_changes_between_members_as_percent_of_their_mean_size": 1.9}}}, {"quantity": "shift from the substrate's own line, of a surface atom that the species has changed, in eV", "methods_and_checks": ["Plane-wave PAW DFT in VASP 6.6.1, as the difference of total energies with and without a core hole, corrected on a surface for the hole's periodic images. Each functional takes the same structure, which r²SCAN+rVV10 in our DFT code relaxed, mostly from a learned potential's proposal. Each element's binding energies are tied to one measured line, so the functionals' agreement on their size shows little, and it's their changes between members that test them. The runs have a frozen core, and on our test molecules r²SCAN's 2p shifts of Al, Si, P and S were on average 6 to 7% larger than all-electron PySCF's, by up to 0.6 eV, and some metals' were off by as large a share or more. A small shift whose initial- and final-state parts nearly cancel can be off by a larger one. A member with unlike atoms of an element gives the sort that its note names. Unless the quantity names an element, that atom can be of another element from one member to the next, as the one that binds comes first. Outside metals each face has its own zero, its vacuum level, so a change of binding energy between faces includes that of their potentials, and spectra wouldn't show it as it stands. Members can differ in their site and coverage, and their own records have the known errors."], "members": [{"member": "bare AlN(10-10)", "note": "2p3/2 of surface Al bonded to 3 N, and to Cl of the species; its sort is unchecked against measurements", "r²SCAN": 0.8, "HSE06": 0.83, "PBEsol": 0.75}, {"member": "AlN(10-10), with one NH₂ on each top Al and one H on each top N", "note": "1s of surface N bonded to 3 H and Al; its sort is unchecked against measurements", "r²SCAN": 3.16, "HSE06": 3.13, "PBEsol": 2.93}], "agreement": {"margin": 0.1, "all methods": {"on_each_member's_sign": {"agree": 2, "disagree": 0}, "on_each_pair's_order": {"agree": 1, "disagree": 0}}, "HSE06 against r²SCAN": {"on_each_member's_sign": {"agree": 2, "disagree": 0}, "on_each_pair's_order": {"agree": 1, "disagree": 0}, "mean_difference": 0.0, "mean_absolute_difference_as_percent_of_the_mean_size": 1.5, "mean_absolute_difference_in_changes_between_members_as_percent_of_their_mean_size": 2.5}, "PBEsol against r²SCAN": {"on_each_member's_sign": {"agree": 2, "disagree": 0}, "on_each_pair's_order": {"agree": 1, "disagree": 0}, "mean_difference": -0.14, "mean_absolute_difference_as_percent_of_the_mean_size": 7.1, "mean_absolute_difference_in_changes_between_members_as_percent_of_their_mean_size": 7.6}}}]}